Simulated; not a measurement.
{"formula": "CaNi2H6", "space_group": "P6/mmm", "property": "electric field gradients and quadrupole couplings", "method": {"name": "r²SCAN", "program": "our DFT code", "known_error": "In our tests on 74 crystals, 83 quadrupole couplings of various elements lay typically 10% from the measured ones, and within 25% four times in five, though small ones can be far off."}, "notes": ["The gradients are for atoms at rest. Vzz is the tensor's principal value of largest size. A coupling is the size of eQVzz/h, for the isotope's tabulated quadrupole moment Q (Stone, IAEA, INDC(NDS)-0833, 2021).", "The gradient at Ni is less sure than the known error says. In our repeats of gradients over 0.3 × 10²¹ V/m² that passed our other checks, our DFT code's and VASP's sizes differed by over a quarter at 17 of 48 sites of Ni and 12 of 44 of Ir, against 4% of all others.", "Our tests had no ²H."], "caution": "Some of these results are doubtful; see the notes after them.", "values": {"sites": {"Ca": {"Vzz_1e21_V_per_m2": 0.45, "asymmetry": 0.0, "Vzz_axis": "along c", "isotope": "43Ca", "quadrupole_coupling_size_MHz": 0.445, "highest_NQR_line_MHz": 0.095}, "Ni": {"Vzz_1e21_V_per_m2": 9.43, "asymmetry": 0.0, "isotope": "61Ni", "quadrupole_coupling_size_MHz": 37.0, "highest_NQR_line_MHz": 18.5}, "H": {"Vzz_1e21_V_per_m2": -0.56, "asymmetry": 0.61, "isotope": "2H", "quadrupole_coupling_size_MHz": 0.039, "highest_NQR_line_MHz": 0.035}}}, "structure": {"cell": {"a": 4.413, "c": 4.227}, "sites": [["Ca", "1a", 0, 0, 0], ["Ni", "2d", "1/3", "2/3", 0.5], ["H", "6i", 0.5, 0, 0.2669]], "relaxed_in": "r²SCAN", "starting_structure": "a guess, made by putting other elements into another crystal's structure, and relaxing or resizing it with learned potentials"}, "ground_state": {"method": "r²SCAN", "program": "our DFT code", "energy_above_hull_meV_per_atom": 0, "magnetic_order": "none"}, "notes_on_the_results": {"notes": ["At Ni and H, a coarser mesh of k-points may change the gradient by up to a quarter, or by 0.04 × 10²¹ V/m² where it is small."]}, "run_times": {"this_property": ["Our DFT code, r²SCAN single point with electric field gradients (9 atoms, 19×19×19 k-mesh): 8 s on 16 vCPUs (Intel Xeon).", "Our DFT code, r²SCAN single point with electric field gradients (9 atoms, 15×15×15 k-mesh): 15 s on 4 vCPUs (Intel Xeon).", "Together these used 3.1 vCPU-minutes."]}}